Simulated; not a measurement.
{"material": "amorphous Si₀.₈Ga₀.₂O₁.₃₈N₀.₃₅ on Ga₂AsSb", "family": "amorphous insulators on silicon, germanium and other cubic channels", "design": {"channel": "Ga2AsSb", "host": "Si", "guest": "Ga", "share": 0.2, "nitrogen": 0.2}, "what": "band alignment of amorphous Si₀.₈Ga₀.₂O₁.₃₈N₀.₃₅ and Ga₂AsSb(001), as the mean of 10 stacks", "method": "A stack is periodic, with two abrupt interfaces on Ga₂AsSb(001), and has no native oxide, interlayer, hydrogen or fixed charge. Both of the channel's faces end in Ga. The insulator has just enough extra anions to take the electrons of the faces' cut bonds. The channel is an unstrained, ordered cell of eight atoms, and not a random alloy. The insulator was melted and quenched between the faces by the learned potential PET-MAD, with every mass set to 25 u, under restraints that keep the channel whole, its back bonds free of anions, the anions apart and the film unpolarised. Then r²SCAN relaxed it for up to about eight steps at one k-point, with the channel's inner planes held, and lined up the two sides by the potentials at their atoms. The insulator's edges are medians over 6 cells of the glass alone, which PET-MAD quenched and r²SCAN relaxed. They are from PBE0 with 1/ε∞ of exact exchange, in one snapshot of PET-MAD's zero-point and 300 K vibrations. The channel's edges are HSE06's at r²SCAN's lattice, with the valence edge raised as spin–orbit coupling raises r²SCAN's. The code is our DFT code, but for the channel's lattice and spin–orbit shift and the glass's ε∞, which are VASP's. The optical permittivity is from r²SCAN in VASP.", "check_against_measurements": {"summary": "This method failed its check, against internal photoemission from one group on 12 channels and photoemission from seven groups on silicon. Between channels, a change in the insulator's conduction edge over the channel's valence edge was 0.68 eV off (root mean square), where 0.5 was allowed and predicting no change gives 0.70. A change of insulator was 0.69 eV off for electrons, against 0.64, and 0.87 for holes, against 0.92. Without silica, both were about twice as far off as predicting no change. Against internal photoemission, the conduction edges of insulators other than silica lay 0.5 eV too low on silicon, on average, and 0.5 eV too high on germanium. Barriers for holes were 0.7 eV too high on average, and Al₂O₃'s and HfO₂'s on silicon 0.9 to 2.3 eV too high. Nine of the alloy channels weren't compared, SiGe among them. The channel's gap, which the barrier for electrons subtracts, is unchecked, as are the density, the permittivity and the bonds.", "properties": {}}, "caveats": ["The potential feels no long-range field, and it sets where the ions near the interface end up, and so the interface's dipole. Melting eight pairs again in r²SCAN moved their mean barriers by up to 0.7 eV, and the standard errors leave that out.", "A stack has a gap if r²SCAN gives it over 0.3 eV at its one k-point. The others are averaged in, and the mean is unsound if they are the majority.", "By our own rule, a cell is partly crystallised if its cations' strongest Bragg peak is over half a perfect crystal's. Glassy ones have 0.15 to 0.4 of it, and some lie between.", "The hybrid's gaps of these glasses can miss those of real films by about 2 eV either way. Silica's is 9.9 eV against a measured 8.9 (Afanas'ev and Stesmans, 2000)."], "percent_of_stacks_with_a_gap": 90.0, "channel_gap_ev": 0.405, "values": {"electron_barrier_ev": 2.849, "hole_barrier_ev": 3.535, "insulator_gap_ev": 6.789, "density_g_cm3": 2.655, "optical_permittivity": 2.536}, "standard_errors_of_sampling": {"electron_barrier_ev": 0.246, "hole_barrier_ev": 0.246, "insulator_gap_ev": 0.085, "density_g_cm3": 0.04, "optical_permittivity": 0.024}, "standard_deviation_between_stacks_ev": 0.746, "with_the_glass_edges_from": {"r2scan": {"electron_barrier_ev": 1.698, "hole_barrier_ev": 1.71}, "hse06": {"electron_barrier_ev": 2.044, "hole_barrier_ev": 2.413}, "dielectric_dependent_pbe0_at_rest": {"electron_barrier_ev": 2.893, "hole_barrier_ev": 3.663}}, "partly_crystallised_but_counted_with_the_rest": {"stacks": "0 of 10", "cells_of_the_glass": "0 of 6"}, "definitions": "The barrier for holes is the channel's valence edge less the insulator's, and that for electrons is the insulator's conduction edge less the channel's. By our own rule, the glass's valence edge passes over one filled level for every 20 anions, which in oxides usually puts it 0.2 to 0.7 eV under the highest, and with nitrogen can put it further. Its conduction edge passes over up to as many empty levels that are spread over fewer than ten atoms.", "run_times": ["r²SCAN and HSE06 on the channel's crystal in our DFT code (8 atoms): 91 s on 16 vCPUs (AMD EPYC).", "melt, quench and vibrations of the glass with PET-MAD, 6 runs (120 atoms): 1,147 to 1,505 s each on 4 vCPUs (Intel Xeon).", "r²SCAN relaxation of the glass in our DFT code, 6 runs (120 atoms): 167 to 395 s each on 16 vCPUs (AMD EPYC).", "levels of the glass in our DFT code, once with HSE06 and twice with dielectric-dependent PBE0, 6 runs (120 atoms): 233 to 493 s each on 16 vCPUs (AMD EPYC, Intel Xeon).", "melt and quench of the insulator on the channel with PET-MAD, 10 runs (263 atoms): 577 to 1,723 s each on 16 vCPUs (AMD EPYC, Intel Xeon).", "r²SCAN relaxation of the stack in our DFT code, 10 runs (263 atoms): 332 to 849 s each on 16 vCPUs (Intel Xeon)."]}